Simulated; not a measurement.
{"material": "AlN with Er on 4.17% of the cation sites, stress-free", "series": ["AlN with 2 X on cation sites, in a cell of 48 formula units, stress-free: the element X changes", "AlN with n Er on cation sites, in a cell of 48 formula units, stress-free: the number n changes"], "method": "Plane-wave PAW DFT in our DFT code, with static nuclei, in a neutral periodic cell of 48 formula units, Al46Er2N48. Structures were searched with the learned potential PET-MAD, which also proposed the steps, and relaxed on r²SCAN+rVV10's forces at the k-point (¼, ¼, ¼). Values in r²SCAN, PBEsol and LDA are each relaxed again in that functional, on its own lattice, and HSE06's are single points on the r²SCAN+rVV10 structures. Energies, gaps and charges are taken on four k-points that include Γ, after a search for lower electronic states, which also tries spin in the main method, and in the others if the gap is narrow. A gap is between the last filled and the first empty level there, a defect's included. The smooth cutoff is centred at 570 eV, or 510 eV in HSE06. The cell's size and c/a are free, and it keeps its hexagonal shape. The cations are in one fixed quasi-random arrangement. The 4f shell of Er is held in the core. Coordinations are Hoppe's effective ones, with their weighted bond lengths. The dopants' and vacancies' sites aren't searched again in the reversed state, so it can differ in energy. Uniform reversal is a climbing elastic band on which the columns of atoms along c are held in step. The atoms are otherwise free. A barrier is its top over the starting state. That top wasn't tested for a second unstable direction, so a lower way may lie beside it. The polarisation is half the charge that a reversal moves along c, by Berry phases. Those phases, and the images' and the reversed state's energies, are at (¼, ¼, ¼). The steepest slope is the field along c at which the band's own path would run downhill throughout. Nothing is relaxed in a field, so it only estimates the intrinsic coercive field. Real films switch by nuclei and moving walls, at lower fields. The free path holds no atoms, and its barrier depends on the cell's size. It was searched with PET-MAD, on which its way between the saddles rests. The other methods have only the saddle that is highest in the main one.", "known_errors": ["The checks against measurements give mean differences, for r²SCAN+rVV10 unless another method is named. Our marks were set beforehand. A value's is in brackets, and changes between compositions or stresses have to be within 50% of their size, with 80% going the right way.", "The polarisation, against the remanent one of AlScN, AlBN, AlYN, AlGdN, GaScN and ZnMgO films: 7% off on 15 values (mark 10%); the changes are 37% off; 6 of 6 go the right way. This met our marks.", "The steepest slope of a uniform reversal's energy against its polarisation, in stress-free cells, against alloy films' coercive fields: 4.0 times as large on 9 values (mark 50%). This missed our marks. In clamped AlScN it's 6 times. Films switch by nuclei and moving walls.", "That slope's relative changes, against those of coercive fields: the changes are 39% off; 12 of 14 go the right way. This met our marks.", "Barriers have no measured values. Other dopants weren't checked, nor the effects of vacancies.", "VASP's r²SCAN+rVV10 differs by 1% on 6 barriers (of 228 meV per formula unit on average).", "In undoped crystals, on 24 barriers (of 409 meV per formula unit on average), the differences from the RPA are 3% for r²SCAN+rVV10, 4% for r²SCAN, 8% for PBEsol, 4% for LDA and 2% for HSE06.", "The free path is searched twice, the second time harder, and the lower sound one is kept. ", "Our DFT code warns that the Berry phases' mesh is coarse, but 2×2×4 k-points changed 7 polarisations by 0.2% at most.", "Another quasi-random arrangement of the dopants changed 12 uniform barriers by 4% on average, and 19 meV per formula unit at most."], "starting_state": {"r²SCAN+rVV10": {"a_A": 3.131, "c_A": 5.001, "c_over_a": 1.597, "mean_u": 0.3824, "least_and_most_buckling_of_a_column_A": [0.42, 0.63], "volume_per_cation_site_A3": 21.24, "by_element": {"Al": {"coordination": 4.0, "bond_A": 1.894, "bader_charge_e": 2.5}, "Er": {"coordination": 4.0, "bond_A": 2.162, "bader_charge_e": 1.9}, "N": {"coordination": 3.9, "bond_A": 1.897, "bader_charge_e": -2.47}}}, "gap_eV": {"r²SCAN+rVV10": 4.67, "HSE06": 5.43}}, "uniform_reversal": {"by the layered hexagonal structure": {"motion": "Each buckled layer flattens, and buckles the other way.", "barrier_meV_per_formula_unit": {"r²SCAN+rVV10": 223.6, "r²SCAN": 232.6, "PBEsol": 188.5, "LDA": 187.6, "HSE06": 221.2}, "polarisation_uC_per_cm2": {"r²SCAN+rVV10": 131.8, "r²SCAN": 131.5, "PBEsol": 130.6, "LDA": 132.7}, "steepest_slope_as_a_field_there_and_back_MV_per_cm": {"r²SCAN+rVV10": [30.4, 30.4], "r²SCAN": [31.1, 31.1], "PBEsol": [26.3, 26.2], "LDA": [26.6, 26.6]}, "reversed_state's_energy_meV_per_formula_unit": {"r²SCAN+rVV10": 0.0, "r²SCAN": 0.0, "PBEsol": 0.0, "LDA": 0.0}, "r²SCAN+rVV10": {"anions'_mean_travel_against_the_cations_A": 1.176, "effective_charge_of_an_anion_over_that_travel_e": -2.97, "images": {"charge_switched_uC_per_cm2": [0.0, 8.3, 21.2, 40.4, 66.7, 101.6, 131.8, 162.0, 196.9, 223.2, 242.3, 255.3, 263.6], "energy_meV_per_formula_unit": [0.0, 17.3, 67.6, 138.4, 200.3, 223.8, 220.1, 223.8, 200.2, 138.4, 67.8, 17.3, 0.0], "largest_force_left_eV_per_A": 0.06}}, "top": {"r²SCAN+rVV10": {"a_A": 3.298, "c_A": 4.267, "c_over_a": 1.294, "mean_u": 0.4749, "least_and_most_buckling_of_a_column_A": [0.08, 0.11], "volume_per_cation_site_A3": 20.09, "by_element": {"Al": {"coordination": 4.4, "bond_A": 1.935, "bader_charge_e": 2.52}, "Er": {"coordination": 4.8, "bond_A": 2.175, "bader_charge_e": 1.88}, "N": {"coordination": 4.3, "bond_A": 1.94, "bader_charge_e": -2.5}}}, "gap_eV": {"r²SCAN+rVV10": 3.67, "HSE06": 4.39}}}}, "lowest_free_path_found": {"search": "PET-MAD relaxed 10 paths, towards 1 reversed state. The one that was kept, by its r²SCAN+rVV10 top, began as the route by the layered hexagonal structure, taken by single columns. It has 22 high summits in PET-MAD, of which r²SCAN+rVV10 refined 1.", "barrier_meV_per_formula_unit": {"r²SCAN+rVV10": 84.5, "r²SCAN": 80.9, "PBEsol": 83.0, "LDA": 86.3, "HSE06": 81.3}, "r²SCAN+rVV10": {"barrier_eV_per_cell": 4.06, "barrier_over_the_lowest_uniform_one": 0.38, "columns_at_the_top": {"under a fifth of the way": 7, "on their way": 1, "over four fifths of the way": 16}}, "top": {"r²SCAN+rVV10": {"a_A": 3.14, "c_A": 5.072, "c_over_a": 1.615, "mean_u": 0.5459, "least_and_most_buckling_of_a_column_A": [-0.65, 0.66], "volume_per_cation_site_A3": 21.65, "by_element": {"Al": {"coordination": 3.9, "bond_A": 1.888, "bader_charge_e": 2.5}, "Er": {"coordination": 4.0, "bond_A": 2.174, "bader_charge_e": 1.91}, "N": {"coordination": 3.9, "bond_A": 1.892, "bader_charge_e": -2.48}}}, "gap_eV": {"r²SCAN+rVV10": 4.15, "HSE06": 4.86}}}, "changes": {"from": "AlN, stress-free", "the barrier to uniform reversal by the layered hexagonal structure, in meV per formula unit": {"r²SCAN+rVV10": -2.6, "r²SCAN": -2.2, "PBEsol": -6.0, "LDA": -6.5, "HSE06": -2.4, "methods_agree_on_the_sign": "yes"}, "the barrier on the lowest free path found, in meV per formula unit": {"r²SCAN+rVV10": -10.5, "r²SCAN": -10.5, "PBEsol": -9.5, "LDA": -9.7, "HSE06": -10.7, "methods_agree_on_the_sign": "yes"}, "the polarisation that reverses by the layered hexagonal structure, in μC/cm²": {"r²SCAN+rVV10": -3.2, "r²SCAN": -3.2, "PBEsol": -3.2, "LDA": -3.3, "methods_agree_on_the_sign": "yes"}}, "r²SCAN+rVV10_structure_at_the_top_by_the_layered_hexagonal_structure": {"cell_A": [[9.893, 0.0, 0.0], [0.0, 11.424, 0.0], [0.0, 0.0, 8.534]], "fractional_positions": {"Al": "0.9992 0.0024 0.9757; 0.1641 0.2534 0.9760; 0.0023 0.1673 0.2274; 0.1653 0.4191 0.2257; 0.9977 0.0002 0.4782; 0.1646 0.2570 0.4778; 0.0011 0.1673 0.7262; 0.1662 0.4189 0.7282; 0.9986 0.4996 0.9760; 0.1659 0.7460 0.9757; 0.0027 0.6662 0.2272; 0.1610 0.9128 0.2177; 0.9978 0.4992 0.4779; 0.1626 0.7458 0.4783; 0.0003 0.6647 0.7270; 0.1627 0.9139 0.7359; 0.3318 0.0017 0.9773; 0.5011 0.2508 0.9760; 0.3311 0.1730 0.2193; 0.4992 0.4125 0.2267; 0.5016 0.2538 0.4778; 0.3320 0.1720 0.7345; 0.4980 0.4159 0.7273; 0.3334 0.4999 0.9774; 0.4955 0.7498 0.9680; 0.3295 0.6668 0.2279; 0.5009 0.9180 0.2175; 0.3333 0.4996 0.4762; 0.5005 0.7479 0.4868; 0.3312 0.6650 0.7260; 0.5032 0.9173 0.7358; 0.6689 0.0016 0.9761; 0.8346 0.2480 0.9772; 0.6665 0.1666 0.2258; 0.8353 0.4103 0.2268; 0.6703 0.9997 0.4775; 0.8337 0.2474 0.4766; 0.6667 0.1670 0.7276; 0.8359 0.4127 0.7272; 0.6679 0.4934 0.9684; 0.8388 0.7535 0.9695; 0.8374 0.9219 0.2264; 0.6689 0.4949 0.4862; 0.8377 0.7533 0.4850; 0.6689 0.6654 0.7289; 0.8342 0.9196 0.7275", "Er": "0.3318 0.0010 0.4741; 0.6682 0.6654 0.2244", "N": "0.0008 0.0042 0.2115; 0.1639 0.2538 0.2116; 0.0027 0.1667 0.4663; 0.1643 0.4209 0.4630; 0.0015 0.0012 0.7168; 0.1656 0.2533 0.7165; 0.0008 0.1677 0.9620; 0.1664 0.4193 0.9654; 0.9970 0.5001 0.2138; 0.1662 0.7460 0.2122; 0.9978 0.6635 0.4674; 0.1467 0.9054 0.4589; 0.9993 0.4989 0.7148; 0.1657 0.7490 0.7161; 0.0001 0.6645 0.9611; 0.1635 0.9137 0.9687; 0.3308 0.0031 0.2018; 0.5003 0.2486 0.2118; 0.3321 0.1883 0.4610; 0.5016 0.4185 0.4667; 0.3314 0.0011 0.7318; 0.5006 0.2497 0.7164; 0.3317 0.1711 0.9663; 0.4974 0.4162 0.9617; 0.3346 0.5000 0.2163; 0.4810 0.7575 0.2071; 0.3331 0.6670 0.4683; 0.5188 0.9070 0.4613; 0.3327 0.4991 0.7122; 0.4981 0.7505 0.7210; 0.3312 0.6640 0.9600; 0.5022 0.9181 0.9654; 0.6687 0.0007 0.2118; 0.8355 0.2459 0.2159; 0.6653 0.1663 0.4639; 0.8342 0.4136 0.4667; 0.6670 0.0014 0.7164; 0.8336 0.2473 0.7125; 0.6674 0.1677 0.9644; 0.8363 0.4127 0.9618; 0.6679 0.4785 0.2086; 0.8535 0.7617 0.2107; 0.6693 0.6635 0.4827; 0.8341 0.9189 0.4672; 0.6680 0.4954 0.7196; 0.8365 0.7527 0.7173; 0.6688 0.6655 0.9522; 0.8341 0.9195 0.9612"}}, "run_times": ["one route's r²SCAN+rVV10 relaxations and elastic bands in our DFT code, with starts and steps from PET-MAD (96 atoms): 609 s on 4 vCPUs (AMD EPYC).", "a search for paths with PET-MAD, and its r²SCAN+rVV10 saddles in our DFT code (96 atoms): 3,156 s on 8 vCPUs (AMD EPYC).", "a search for paths with PET-MAD, and its r²SCAN+rVV10 saddles in our DFT code (96 atoms): 5,328 s on 16 vCPUs (Intel Xeon).", "r²SCAN+rVV10 single points in our DFT code, with a search for lower electronic states and Bader charges (96 atoms): 292 s on 16 vCPUs (AMD EPYC).", "the phases, bands and saddle relaxed again in r²SCAN, in our DFT code, with steps from PET-MAD (96 atoms): 287 s on 8 vCPUs (AMD EPYC).", "r²SCAN single points in our DFT code, with a search for lower electronic states (96 atoms): 103 s on 16 vCPUs (AMD EPYC).", "the phases, bands and saddle relaxed again in PBEsol, in our DFT code, with steps from PET-MAD (96 atoms): 290 s on 8 vCPUs (AMD EPYC).", "PBEsol single points in our DFT code, with a search for lower electronic states (96 atoms): 74 s on 16 vCPUs (AMD EPYC).", "the phases, bands and saddle relaxed again in LDA, in our DFT code, with steps from PET-MAD (96 atoms): 245 s on 8 vCPUs (AMD EPYC).", "LDA single points in our DFT code, with a search for lower electronic states (96 atoms): 74 s on 16 vCPUs (AMD EPYC).", "HSE06 single points in our DFT code, with a search for lower electronic states (96 atoms): 33 s on one H200.", "r²SCAN+rVV10 single points in our DFT code, with a search for lower electronic states and Berry phases (96 atoms): 206 s on 8 vCPUs (AMD EPYC).", "r²SCAN single points in our DFT code, with a search for lower electronic states and Berry phases (96 atoms): 168 s on 16 vCPUs (AMD EPYC).", "PBEsol single points in our DFT code, with a search for lower electronic states and Berry phases (96 atoms): 115 s on 16 vCPUs (AMD EPYC).", "LDA single points in our DFT code, with a search for lower electronic states and Berry phases (96 atoms): 84 s on 16 vCPUs (AMD EPYC)."]}